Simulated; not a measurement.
{"film": "amorphous In–Ga oxide (In:Ga = 1:2)", "defect": "one added H", "method": "Plane-wave PAW DFT in VASP 6.6.1, with the potentials In_d, Ga_d_GW, Zn, O and H, at 450 eV, in a periodic amorphous cell of about 72 metal atoms, made self-consistent at the one k-point (¼, ¼, ¼). Each run begins with a rough one in PBEsol, which in a charged cell gives a BRMIX warning, as it starts from neutral atoms. Every run is a single point at a structure that r²SCAN relaxed in our DFT code, in a cell that a learned potential had quenched. A defect's structure is a minimum from a search about one site. It needn't be the lowest there, nor its charge the stable one. The cell has one defect for about 100 O, and a uniform background cancels any charge. Its O are matched to the perfect film's by the least movement, which also names any vacant site, and a distance from the defect is from the nearest of that site and its H. r²SCAN and LAK are meta-GGAs, and HSE06 is a screened hybrid. A quadrupole coupling, as NMR sees it, is C_Q = eQV_zz/h, where V_zz is the largest principal value in size of the electric field gradient at the nucleus, with the atoms at rest and no spin. η is that tensor's asymmetry, from 0 to 1, and near 1 the sign of C_Q means little. Q is 2.85783 for ²H, −25.58 for ¹⁷O, 772 for ¹¹⁵In, 107 for ⁷¹Ga and 122 for ⁶⁷Zn, in mb (Pyykkö, Mol. Phys. 116, 1328, 2018), the last good to 8%. The cores are frozen, so their polarisation is left out. The atoms described are any H, any hydroxyl's O, the nearest metal to any H on metal and, where electrons are trapped, the nearby metal or pair of metals whose spheres gain most s electrons in r²SCAN. Beside an H, those must also match the metals that hold the electrons in our DFT code. If that leaves no O or no metal, the most changed one is added, which is that within 4 Å whose 1s level the defect moves most, up or down. In, Ga and Zn count as bonded to O within 2.65, 2.35 and 2.5 Å, and to H within 2.45, 2.2 and 2.25, and H to O within 1.3.", "film's_making": "The film is modelled by 8 cubic, periodic and stoichiometric cells of 180 atoms, with no surface and no hydrogen of their own. A learned potential cooled each from a melt, at 10 K/ps from 1,900 to 700 K, at no pressure. r²SCAN relaxed the cells to zero pressure, though a cube keeps a shear stress of about 1 GPa, and aged them: it put a vacancy (neutral, and +2) or a proton at each O, or a hydride beside each metal atom, relaxed, undid that and relaxed again, and kept any form that was over 0.04 eV lower with no O–O or metal–metal bond. A wider search can still find lower ones. A sputtered or ALD film isn't made so, and its structure may differ.", "known_errors": "Against PySCF's r²SCAN with all electrons in 11 small molecules, the gradients at In, Ga and Zn were on average 10 to 12% too small with the usual potentials, and 2 to 4% with semicore ones, which free the next s and p shells. With either they were about 4% too small at O, and 3% too large at H. In four cells of amorphous InGaZnO₄, semicore potentials raised In's by 10%, Ga's by 9% and Zn's by 4%. No value here is corrected for that. In five defects' cells with the usual potentials, a cutoff of 600 eV or four k-points moved an element's in r²SCAN by under 1% on average. No larger cell was tried, and no second code has repeated a film.", "lab_check": "Against seven measured couplings of Zn, Ga and O in crystalline oxides and hydroxides, r²SCAN's median miss was 20%, which misses our bar of 15%, LAK's 20% and HSE06's 18%. r²SCAN's were 20 to 26% too small at three Ga, 43% at the one Zn, and up to 17% too large at three O. With semicore potentials, which we tried afterwards, its median miss was 18%. We found none at In or H, or in a film.", "series": "Quadrupole couplings: added H atoms in amorphous In–Ga oxide (In:Ga = 1:2)", "cell": {"name": "cell 8, site 115", "atoms_with_no_defect": "In24 Ga48 O108", "side_Å": 13.18, "film's_density_g/cm³": 5.82}, "charge": "−1", "hydrogen_is": "a hydroxyl", "atoms_within_4_Å_of_the_defect_or_described_below,_by_their_numbers_in_this_cell,_xyz_in_Å": "H 180: 0.00 0.00 0.00; O 106: -0.24 -0.94 0.16; O 83: 0.96 1.78 -0.47; Ga 46: -0.24 -1.91 -1.54; O 126: -1.43 -0.52 -2.07; In 19: 0.42 -1.48 2.17; O 115: 2.17 -0.49 1.52; O 120: -2.80 0.56 0.42; Ga 28: -2.60 0.87 -1.48; O 150: -0.95 0.02 2.97; In 15: -2.65 -1.45 0.95; Ga 70: -0.12 3.00 -1.24; O 144: 1.41 -2.81 -1.14; In 3: 2.84 -1.83 0.01; O 101: -1.92 2.65 -1.00; Ga 63: 2.69 2.12 -0.81; O 85: -1.34 -2.58 2.17; O 151: 3.70 0.57 -0.83; O 155: 1.69 2.13 2.71; O 134: 1.70 -3.22 1.35; O 159: -1.25 -3.47 -1.26; Ga 43: -3.06 2.03 1.46; Ga 59: 2.93 0.79 2.53; In 12: -0.25 1.90 3.47; O 157: -1.58 2.96 2.16; Ga 27: -3.01 -3.28 -0.77", "about_this_form": ["This form is a minimum in r²SCAN, but not in HSE06. Relaxing it in HSE06 in our DFT code led to another structure, with a move of 0.7 Å. All values here, HSE06's included, are at r²SCAN's structure.", "Its H is bonded as at charge +1, and metals nearby trap the two further electrons. Except in Ga-rich films with no In, such forms nearly always lie over their site's form at +1 in HSE06, even with the Fermi level at the conduction edge.", "The film doesn't go back once this defect is undone, so its changes include a lasting rearrangement."], "nuclei": [{"nucleus": "²H of atom 180", "is": "a hydroxyl's H", "neighbours_(and_how_many_O_each_metal_has)": "nearest O at 0.979 and 2.08 Å; its O has Ga at 1.96 Å (5 O), In at 2.18 Å (6 O), In at 2.60 Å (4 O)", "C_Q_MHz": {"r²SCAN": 0.255, "LAK": 0.255, "HSE06": 0.256}, "η": {"r²SCAN": 0.06, "LAK": 0.07, "HSE06": 0.06}}, {"nucleus": "¹⁷O of atom 106", "is": "a hydroxyl's O", "neighbours_(and_how_many_O_each_metal_has)": "Ga at 1.96 Å (5 O), In at 2.18 Å (6 O), In at 2.60 Å (4 O); H at 0.979 Å", "from_the_defect_Å": 0.98, "in_the_perfect_film": "Ga at 1.80 Å (4 O), Ga at 1.98 Å (5 O), In at 2.05 Å (5 O)", "moved_from_there_Å": 3.68, "in_the_perfect_film_in_r²SCAN": {"C_Q_MHz": 5.47, "η": 0.56}, "C_Q_MHz": {"r²SCAN": -6.03, "LAK": -6.29, "HSE06": -6.01}, "η": {"r²SCAN": 0.85, "LAK": 0.77, "HSE06": 0.87}}, {"nucleus": "¹¹⁵In of atom 15", "is": "a metal with a share of the trapped electrons", "neighbours": "O at 2.09, 2.12, 2.14 and 2.60 Å; nearest metal Ga at 2.54 Å", "from_the_defect_Å": 3.17, "in_the_perfect_film": "O at 2.03, 2.05, 2.08, 2.09 and 2.31 Å; nearest metal In at 3.02 Å", "moved_from_there_Å": 0.54, "s_electrons_gained_in_r²SCAN": 0.1, "in_the_perfect_film_in_r²SCAN": {"C_Q_MHz": -185, "η": 0.98}, "C_Q_MHz": {"r²SCAN": 293, "LAK": 299, "HSE06": 309}, "η": {"r²SCAN": 0.51, "LAK": 0.57, "HSE06": 0.54}}, {"nucleus": "⁷¹Ga of atom 27", "is": "a metal with a share of the trapped electrons", "neighbours": "O at 1.84, 1.84 and 1.99 Å; nearest metal In at 2.54 Å", "from_the_defect_Å": 4.52, "in_the_perfect_film": "O at 1.80, 1.80, 1.83 and 1.93 Å; nearest metal Ga at 2.81 Å", "moved_from_there_Å": 0.14, "s_electrons_gained_in_r²SCAN": 0.1, "in_the_perfect_film_in_r²SCAN": {"C_Q_MHz": 22.6, "η": 0.53}, "C_Q_MHz": {"r²SCAN": 29.9, "LAK": 30.5, "HSE06": 30.7}, "η": {"r²SCAN": 0.79, "LAK": 0.84, "HSE06": 0.8}}], "other_atoms_within_4_Å": {"columns": "the atom (and its neighbours), its distance from the defect in Å, C_Q in MHz in the perfect film in r²SCAN, the same here in r²SCAN, LAK and HSE06, and η here in r²SCAN", "rows": ["O 83 (Ga2) 2.08 -5.05 5.15 4.78 5.36 0.67", "Ga 46 (5 O, was 4 O) 2.47 -17.9 13.8 13.8 14.2 0.72", "O 126 (InGa2) 2.57 5.56 5.14 4.75 5.39 0.28", "In 19 (6 O) 2.66 -295 -194 -193 -206 0.84", "O 115 (In2Ga) 2.69 5.60 5.88 5.44 6.13 0.49", "O 120 (InGa2) 2.89 5.43 5.33 4.92 5.54 0.36", "Ga 28 (5 O) 3.12 16.8 14.0 14.0 14.5 0.13", "O 150 (In3, was In4) 3.12 4.69 5.25 4.83 5.53 0.18", "Ga 70 (4 O) 3.25 -17.1 -12.7 -12.6 -13.4 0.96", "O 144 (InGa2, was In2Ga) 3.35 5.71 5.40 5.11 5.55 0.17", "In 3 (5 O, was 6 O) 3.38 282 375 369 393 0.75", "O 101 (Ga3) 3.42 6.00 5.75 5.50 5.86 0.14", "Ga 63 (4 O) 3.52 22.5 21.2 21.3 22.1 0.56", "O 85 (In3) 3.63 5.31 4.58 4.15 4.89 0.60", "O 151 (Ga3, was InGa3) 3.83 3.13 3.72 3.47 3.89 0.24", "O 155 (In2Ga) 3.84 5.90 5.60 5.21 5.82 0.38", "O 134 (In2Ga2) 3.88 -4.18 -2.04 -1.96 -2.08 0.45", "O 159 (InGa2) 3.89 4.29 3.01 2.77 3.18 0.68", "Ga 43 (4 O) 3.95 13.5 13.6 13.6 14.1 0.65", "Ga 59 (4 O) 3.95 17.9 18.4 18.5 19.0 0.79", "In 12 (5 O) 3.96 151 196 194 207 0.89", "O 157 (InGa2) 3.99 5.98 5.85 5.43 6.06 0.20"]}, "run_times": ["r²SCAN ground state, with core levels and field gradients, in VASP, 2 runs (180 to 181 atoms): 852 to 1,250 s each on 16 vCPUs (AMD EPYC, Intel Xeon).", "LAK ground state, with core levels and field gradients, in VASP (181 atoms): 1,018 s on 16 vCPUs (AMD EPYC).", "HSE06 ground state, with core levels and field gradients, in VASP (181 atoms): 3,263 s on 16 vCPUs (AMD EPYC)."]}